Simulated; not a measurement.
{"formula": "BaBiZnF7", "space_group": "P2_1/c", "property": "Bader charges", "method": {"name": "r²SCAN, with Bader's analysis of the density", "program": "our DFT code", "known_error": "In our tests on over 100 crystals, our DFT code's and VASP's mean charges of an element differed by 0.01 e in the median, and by about 0.3 e at most, in perchlorates, where our DFT code's match a calculation with all the electrons."}, "notes": ["A Bader charge is not an oxidation state: in a salt it's usually smaller, and in an alloy it also counts how the atoms share the space.", "Our own script averages the atoms' charges, and gives any maximum of the density on a bond between two like atoms of a non-metal or metalloid to those atoms.", "The values leave out spin–orbit coupling.", "The remaining notes are on the crystal's structure and ground state.", "Without spin–orbit coupling, the gap in r²SCAN of a compound of Pb, Bi or Po can be far wider than the real one, as it is in PbTe and Bi₂Te₃.", "With spin–orbit coupling a gap in r²SCAN is usually too narrow, so it needn't be nearer the real one than the gap without."], "caution": "The crystal's structure or ground state is in some doubt; see the notes after the results.", "structure": {"cell": {"a": 5.613, "b": 10.948, "c": 9.645, "beta": 93.62}, "sites": [["Ba", "4e", 0.2501, 0.1564, 0.4725], ["Bi", "4e", 0.2265, 0.5766, 0.3635], ["Zn", "4e", 0.2892, 0.6485, 0.7107], ["F", "4e", 0.0158, 0.7436, 0.2755], ["F", "4e", 0.1064, 0.5172, 0.1516], ["F", "4e", 0.1481, 0.0048, 0.1135], ["F", "4e", 0.1812, 0.7289, 0.5294], ["F", "4e", 0.4057, 0.5513, 0.8664], ["F", "4e", 0.4169, 0.1142, 0.9089], ["F", "4e", 0.4997, 0.7059, 0.2761]], "relaxed_in": "r²SCAN", "starting_structure": "a calculated one from the Alexandria database"}, "values": {"mean_charges_e": {"Ba": 1.77, "Bi": 2.26, "Zn": 1.5, "F": -0.79}, "mean_basin_volumes_Å3": {"Ba": 24.2, "Bi": 16.4, "Zn": 8.7, "F": 14.1}}, "ground_state": {"method": "r²SCAN", "program": "our DFT code", "energy_above_hull_meV_per_atom": 31, "magnetic_order": "none"}, "notes_on_the_results": {"notes": ["The remaining notes are on the crystal's structure and ground state.", "The ground state's band edges weren't searched for again with spin–orbit coupling, so its gap with that may be too wide."]}, "run_times": {"this_property": ["Our DFT code, r²SCAN single point with Bader charges (40 atoms, 64 k-points): 35 s on 16 vCPUs (AMD EPYC)."]}}